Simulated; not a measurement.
{"formula": "CoSb2", "space_group": "Pnnm", "property": "electron–phonon coupling and superconductivity", "method": {"name": "An attempt at harmonic phonons and their coupling to the electrons by linear response in PBEsol, with spin–orbit coupling", "program": "dft", "known_error": "In our tests on 11 heavy superconductors it gave 0.4 to 3.4 times the measured transition temperatures, and typically 0.8 times."}, "notes": ["The second relaxation has no spin–orbit coupling.", "It's in PBEsol since we don't run r²SCAN's linear response with spin–orbit coupling.", "The remaining notes are on the crystal's structure and ground state.", "A real form can lie above another if it is made at high pressure or temperature. DFT can also misrank two forms, as r²SCAN puts rutile above anatase, and hcp Co above bcc.", "r²SCAN puts the magnetic metals Cr, Fe and Co too low in energy beside many of their compounds, so one that has been made can seem unstable, most of all where that element is among its competing phases."], "caution": "The crystal's structure or ground state is in some doubt; see the notes after the results.", "structure": {"cell": {"a": 5.575, "b": 6.386, "c": 3.391}, "sites": [["Co", "2a", 0, 0, 0], ["Sb", "4g", 0.2006, 0.3581, 0]], "relaxed_in": "r²SCAN", "starting_structure": "a calculated one from the Materials Project"}, "values": {"electron_phonon_coupling_lambda": null, "superconducting_temperature_K": null}, "ground_state": {"method": "r²SCAN", "program": "dft", "energy_above_hull_meV_per_atom": 46, "magnetic_order": "none"}, "notes_on_the_results": {"notes": ["No value is given. In PBEsol it has an imaginary harmonic phonon, of 11.8i meV at q = (0.5, 0, 0.5) in the reciprocal axes of the cell that is given. The crystal may distort, or be held by its atoms' own motion, or the functional may be wrong. Over the two modes of that frequency, Co has 73% of the atoms' mean square displacement and Sb 27%. That displacement is 71% along c and 26% along a. Of the mean square motion between Co and its nearest neighbours (Sb), 8% is along the bonds and the rest across them. For the linear response, the crystal was first relaxed again in PBEsol, where its volume is 2.6% smaller.", "The remaining notes are on the crystal's structure and ground state.", "Another structure of this formula, one from the Materials Project in space group P2_1/c, lies 10 meV per atom below the crystal."]}, "run_times": {"this_property": ["PBEsol single point, 2 runs (6 atoms): 5 s (72 k-points) and 11 s (756 k-points) on 4 vCPUs (AMD EPYC).", "PBEsol relaxation (6 atoms, 320 k-points, 6 steps): 13 s on 4 vCPUs (AMD EPYC).", "PBEsol+SOC DFPT electron–phonon coupling with its ground state, Boltzmann resistivity and Eliashberg equations, stopped early after an imaginary phonon (6 atoms, 324 k-points, 12-point q-mesh): 6.1 min on 60 vCPUs (Intel Xeon).", "Together these used 6.1 vCPU-hours."]}}